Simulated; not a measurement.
{"fragment": "HiPr-amd", "formula": "C8H18N2", "abbreviations": {"HiPr-amd": "N,N'-diisopropylacetamidine, C8H18N2"}, "face": "CoSi(100)", "about": "Part of a network of reactions for the thermal atomic layer deposition of CoSi on itself. The slab was cut from the crystal at rev-vdW-DF2's lattice (a = 4.419 Å), and is 7.5 Å thick, with its lowest 50% of atoms held and Co and Si outermost. In rev-vdW-DF2 it had the lowest surface energy, by only 1 to 3%, of 29 endings of 6 low-index faces that aren't polar, each in its smallest cell, at chemical potentials midway between those of the film's equilibria with its two neighbouring solids. In rev-vdW-DF2's tests of this slab with Cl, CO and an adatom, a finer k-mesh than the energies' moved an energy of adsorption by up to 0.008 eV (0.5%), a wider cell (where the site was the same) by 0.005 eV (0.3%), and more held layers by 0.01 eV (0.7%), where the percentages are of those energies' mean size. The clean slab has no moment in rev-vdW-DF2, but r²SCAN+rVV10 has a magnetic state that is 20 meV an atom lower, which isn't used.", "method": "Plane-wave PAW DFT. rev-vdW-DF2 made the structures and vibrations, from starts that learned potentials proposed, and r²SCAN+rVV10, optB88-vdW and RPBE are single points on those structures. optB88-vdW is close kin to rev-vdW-DF2, so their agreement shows little, and RPBE has no dispersion, so it binds large fragments too weakly. A star marks what is adsorbed. Each fragment is alone in its cell on a clean face, where a film that grows is crowded and rough. Energies are electronic, with no zero-point energy unless they say so. The slab is Co64Si64, with its lowest 64 atoms held, in a cell of 1.56 nm² by 25 Å, with a dipole correction. Its k-mesh is 2×2 shifted for structures and 2×2 shifted for energies, which are extrapolated from a Gaussian smearing of 0.2 eV. Each energy had a search for lower electronic states. rev-vdW-DF2's also tested for a magnet, and the other methods have spin only where it found one. Free molecules and solids were relaxed in rev-vdW-DF2 too, in cells and meshes of their own, and each method has one cutoff for them and the slab. Atoms count as bonded within 1.22 times the sum of their covalent radii plus 0.1 Å, and hollows of different stacking aren't told apart. Wavenumbers are with the slab held still, so by the reduced mass the stretch of a bond to one of its atoms is too low, by up to about half where that atom is much the lighter.", "search": "The learned potential PET-MAD relaxed 112 starts, which were made by docking it at random sites. It then tried 96 changes to the lowest. Another learned potential relaxed 144 more starts. DFT relaxed 4 of the proposed structures.", "known_errors": ["Against 9 binding energies of H, O and small molecules on Ru, Rh and Ir, derived from measurements, the mean absolute error was 0.33 eV (29% of the mean size) in rev-vdW-DF2, 0.49 (43%) in r²SCAN+rVV10, 0.33 (29%) in optB88-vdW and 0.29 (25%) in RPBE. In rev-vdW-DF2, all of them were too strong. RPBE's error is mostly that of NH₃ and two alkanes, which it binds too weakly or not at all. In rev-vdW-DF2, 7 differences between them of over 0.2 eV (0.61 on average) were 25% off, and 100% had the right sign. So rev-vdW-DF2 missed our pass mark (0.2 eV and 25%, with differences under 50% off and 85% right in sign). Trends between faces are barely tested. No measured case had a halogen, a precursor or a large ligand, or was on Mo or a compound.", "A random 75 early fragments were searched again, about three times as hard and from another seed. In rev-vdW-DF2 that found a state over 0.1 eV lower (3% of a mean formation energy) in 6 of them, by at most 0.8 eV. The larger ones among them had had about 50 to 65 starts on PET-MAD, where later ones have 112."], "adsorption_energy_eV": {"reaction": "HiPr-amd(g) → HiPr-amd*", "rev-vdW-DF2": -1.94, "r²SCAN+rVV10": -2.27, "optB88-vdW": -1.99, "RPBE": 0.15, "range": "2.42 eV, 152% of their mean size (0.33 eV without RPBE)", "signs": "differ, but only by RPBE's"}, "formation_energy_eV": {"reaction": "8 CH4(g) + 2 NH3(g) → HiPr-amd* + 10 H2(g)", "rev-vdW-DF2": 4.75, "r²SCAN+rVV10": 5.33, "optB88-vdW": 4.64, "RPBE": 8.4, "range": "3.76 eV, 65% of their mean size (0.69 eV without RPBE)", "signs": "agree"}, "desorption": {"about": "Whole, by detailed balance with an ideal gas, assuming that every collision sticks with no barrier, on 15 sites a nm². It may react sooner. The adsorbate's atoms vibrate harmonically on a rigid slab, with imaginary modes and those under 50 cm⁻¹ raised to that, which understates the entropy of what is loosely bound.", "°C": [200, 300, 400], "rev-vdW-DF2_zero_point_change_on_adsorbing_eV": 0.02, "free_energy_of_adsorption_at_10_Pa_eV": {"rev-vdW-DF2": [-0.34, -0.01, 0.32], "r²SCAN+rVV10": [-0.67, -0.33, 0.0], "optB88-vdW": [-0.39, -0.06, 0.27]}, "log10_rate_constant_per_s": {"rev-vdW-DF2": [0.2, 3.7, 6.2], "r²SCAN+rVV10": [-3.3, 0.9, 3.7], "optB88-vdW": [-0.3, 3.3, 5.8], "range": [3.5, 2.8, 2.5]}, "unbound_at_this_structure_or_too_weakly_bound_for_a_rate_in": ["RPBE"]}, "in_rev-vdW-DF2": {"bonded": "C to 1 Co; N to 1 Si; N to 1 Co", "bonds_to_the_slab_Å": {"C5–Co(s)": [2.03], "N6–Si(s)": [1.75], "N17–Co(s)": [2.02]}, "own_bonds_Å": {"C1–C5": 1.51, "C5–N6": 1.42, "N6–C7": 1.47, "C7–C9": 1.53, "C7–C13": 1.53, "C5–N17": 1.44, "N17–C19": 1.49, "C19–C21": 1.52, "C19–C25": 1.53}, "bader_charge_e": -0.67, "bader_charges_e": {"C1": 0.02, "C5": 0.56, "N6": -1.42, "C7": 0.37, "C9": 0.02, "C13": 0.0, "N17": -0.99, "C19": 0.33, "C21": 0.01, "C25": 0.02}, "work_function_eV": {"clean": 4.79, "with_it": 3.72}, "d_band_centre_of_the_bonded_atoms_when_clean_eV": -1.05, "largest_move_of_a_slab_atom_Å": 0.3, "wavenumbers_cm-1": "56 64 79 95 102 111 138 165 204 218 225 231 234 256 280 294 313 372 386 419 423 452 506 518 556 611 758 823 847 859 870 907 912 927 936 951 994 1012 1087 1103 1119 1123 1138 1148 1186 1220 1281 1286 1294 1305 1315 1345 1353 1354 1368 1390 1392 1409 1416 1425 1428 1431 1436 1440 1449 1453 2586 2890 2895 2924 2930 2939 2944 2967 2974 2988 3001 3010 3017 3017 3022 3027 3033 3325", "poses_and_their_eV_above_it_on_the_structures_mesh": [["C to 1 Co; N to 1 Si; N to 1 Co", 0.0], ["C to 1 Co; N to 1 Si; N to 1 Co", 0.04], ["N to 1 Co", 0.22], ["N to 1 Co", 0.23]], "structure_Å": "C1 0.00 0.00 2.59; H2 0.18 -0.31 3.63; H3 -0.44 -0.87 2.06; H4 -0.75 0.80 2.59; C5 1.30 0.37 1.90; N6 2.24 -0.68 1.77; C7 2.88 -1.35 2.92; H8 2.72 -0.69 3.80; C9 2.27 -2.72 3.21; H10 2.73 -3.17 4.11; H11 1.19 -2.66 3.36; H12 2.45 -3.40 2.36; C13 4.39 -1.43 2.69; H14 4.60 -2.12 1.81; H15 4.84 -0.45 2.51; H16 4.91 -1.92 3.53; N17 1.86 1.66 2.16; H18 2.89 1.62 2.19; C19 1.32 2.58 3.20; H20 0.23 2.55 3.10; C21 1.79 4.00 2.97; H22 2.89 4.06 2.90; H23 1.37 4.40 2.04; H24 1.47 4.65 3.80; C25 1.74 2.08 4.59; H26 1.31 2.73 5.36; H27 1.41 1.05 4.78; H28 2.84 2.12 4.69; Co(s) 1.40 1.46 0.20; Si(s) 2.60 -0.83 0.07"}, "run_times": ["a search for a fragment's poses with the learned potential PET-MAD (156 atoms): 1,496 s on 16 vCPUs (AMD EPYC).", "relaxations with a learned potential, and not DFT (156 atoms): 41 s on one shared H100.", "rev-vdW-DF2 relaxation of a slab, 5 runs (128 to 156 atoms): 64 to 659 s each on 16 vCPUs (AMD EPYC, Intel Xeon).", "rev-vdW-DF2 single point on a slab, with a search for lower electronic states, 3 runs (128 to 156 atoms): 55 to 1,913 s each on 16 vCPUs (AMD EPYC).", "r²SCAN+rVV10 single point on a slab, with a search for lower electronic states, 2 runs (128 to 156 atoms): 196 to 210 s each on 16 vCPUs (AMD EPYC).", "optB88-vdW single point on a slab, with a search for lower electronic states, 2 runs (128 to 156 atoms): 62 to 63 s each on 16 vCPUs (AMD EPYC).", "RPBE single point on a slab, with a search for lower electronic states, 2 runs (128 to 156 atoms): 44 to 87 s each on 16 vCPUs (AMD EPYC, Intel Xeon).", "rev-vdW-DF2 force constants of an adsorbate by finite differences in the DFT code, 5 runs (156 atoms): 741 to 2,144 s each on 16 vCPUs (AMD EPYC, Intel Xeon)."]}